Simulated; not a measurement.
{"formula": "Gd2O3", "space_group": "C2/m", "property": "magnetic ordering temperature, exchange couplings and magnons", "method": {"name": "r²SCAN fit to collinear orders' energies, with a classical Monte Carlo", "program": "The DFT code and UppASD 6.0.2", "known_error": "Our tests had too few crystals with such spins to give its error."}, "notes": ["These values belong to the calculated collinear order, which may well not be the real one, and another order would have others.", "The couplings are from the energies of collinear orders, with the relaxed crystal held. 25 runs were made, in cells of up to 30 atoms. The k-meshes have 24 to 60 points.", "The model leaves out anisotropy, which can hold a collinear order against a small gain.", "The Curie–Weiss temperature is much rougher than an ordering temperature, and can have the wrong sign where couplings compete.", "A coupling's neighbours are the number of such pairs that an atom of its first site has, on average.", "With the same couplings, quantum spins S would have mean-field and Curie–Weiss temperatures (S + 1)/S times as large as these classical ones.", "The model leaves out the spins' dipolar energy, which matters where they order at a few kelvin.", "An element's sites are numbered as they come in the structure.", "The remaining notes are on the crystal's structure and ground state.", "A real form can lie above another if it is made at high pressure or temperature. DFT can also misrank two forms, as r²SCAN puts rutile above anatase, and hcp Co above bcc.", "The gap in r²SCAN is typically 20 to 30% too narrow, by our tests.", "r²SCAN can choose the wrong magnetic order, or give one to a crystal that really has none."], "caution": "Some of these results are doubtful; see the notes after them.", "structure": {"cell": {"a": 14.129, "b": 3.563, "c": 8.756, "beta": 100.1}, "sites": [["Gd", "4i", 0.1349, 0, 0.4883], ["Gd", "4i", 0.1905, 0, 0.1376], ["Gd", "4i", 0.4669, 0, 0.187], ["O", "2a", 0, 0, 0], ["O", "4i", 0.0281, 0, 0.6565], ["O", "4i", 0.2952, 0, 0.3756], ["O", "4i", 0.3249, 0, 0.029], ["O", "4i", 0.3719, 0, 0.7166]], "relaxed_in": "r²SCAN", "starting_structure": "a calculated one from the Materials Project"}, "values": {"neel_temperature_K": null, "mean_field_temperature_K": null, "curie_weiss_temperature_K": -28, "model_keeps_the_order": false, "magnon_bandwidth_meV": null, "mean_spins_with_what_they_induce_μB": {"Gd1": 7.0, "Gd2": 7.0, "Gd3": 7.0}, "chief_couplings": [{"pair": "Gd3–Gd3", "distance_Å": 3.56, "neighbours": 2, "spins": "parallel", "J_meV": -0.68}, {"pair": "Gd3–Gd3", "distance_Å": 3.56, "neighbours": 1, "spins": "parallel", "J_meV": -0.26}, {"pair": "Gd3–Gd3", "distance_Å": 5.04, "neighbours": 2, "spins": "parallel", "J_meV": -0.37}, {"pair": "Gd1–Gd1", "distance_Å": 3.56, "neighbours": 2, "spins": "parallel", "J_meV": -0.48}, {"pair": "Gd1–Gd1", "distance_Å": 3.68, "neighbours": 2, "spins": "opposed", "J_meV": -0.75}, {"pair": "Gd1–Gd1", "distance_Å": 3.85, "neighbours": 1, "spins": "parallel", "J_meV": -0.37}, {"pair": "Gd2–Gd2", "distance_Å": 3.56, "neighbours": 2, "spins": "parallel", "J_meV": -0.57}, {"pair": "Gd2–Gd2", "distance_Å": 3.64, "neighbours": 2, "spins": "opposed", "J_meV": -0.93}, {"pair": "Gd1–Gd3", "distance_Å": 3.68, "neighbours": 2, "spins": "opposed", "J_meV": -0.78}, {"pair": "Gd1–Gd3", "distance_Å": 3.84, "neighbours": 2, "spins": "opposed", "J_meV": -0.42}, {"pair": "Gd2–Gd3", "distance_Å": 3.72, "neighbours": 2, "spins": "opposed", "J_meV": -0.81}, {"pair": "Gd2–Gd3", "distance_Å": 3.74, "neighbours": 2, "spins": "opposed", "J_meV": -0.71}, {"pair": "Gd2–Gd3", "distance_Å": 3.85, "neighbours": 1, "spins": "parallel", "J_meV": -0.43}, {"pair": "Gd1–Gd2", "distance_Å": 4.14, "neighbours": 2, "spins": "opposed", "J_meV": -0.15}, {"pair": "Gd1–Gd2", "distance_Å": 4.86, "neighbours": 2, "spins": "parallel", "J_meV": -0.24}]}, "measured": ["The measured magnetic order is antiferromagnetic, at low temperature (quoted by Raju et al., arXiv:cond-mat/9906043, 1999).", "The measured Néel temperature is 3.8 K (quoted by Raju et al., arXiv:cond-mat/9906043, 1999).", "A real order can be non-collinear, or repeat over a longer distance than any of the few arrangements that are calculated.", "Measured on Gd2O3 (Ia-3): Curie-Weiss temperature -17 K."], "ground_state": {"method": "r²SCAN", "program": "dft", "energy_above_hull_meV_per_atom": 21, "magnetic_order": "antiferromagnetic"}, "notes_on_the_results": {"notes": ["They are fitted to E = −Σ J e·e over pairs of unit vectors, so a positive J favours parallel spins. There are 17 couplings, out to 5.5 Å, which take in those of longer bonds. Of the couplings, 2 are too small to tell from none, and taken as none. The fit has no separate term for 3 bonds within that reach. The fit misses the energies by 0.02 meV per spin, where those energies span 5.0 meV per spin.", "All of one atom's couplings add up to: Gd1 +2.42, Gd2 +3.17, Gd3 +2.65 meV. In such a sum each counts as positive where it favours this order. In the model, parallel spins lie 5.0 meV per spin above this order, with the structure held.", "Cooled in UppASD, the model ends in a spiral or canted state, 0.13 meV per spin below this order. That gain is 8.7% of the cooled state's energy. In that state the Gd3–Gd3 pairs at 3.56 Å that are parallel in this order have a mean cosine of +0.33, and the Gd2–Gd2 pairs at 3.56 Å that are parallel in this order have a mean cosine of 0.00.", "In a classical Monte Carlo (UppASD) the cooled state orders at 5.5 K, against 12 K in mean field. Since that state isn't the collinear order that was calculated, neither of its temperatures is given as a value.", "The remaining notes are on the crystal's structure and ground state.", "The crystal lies 21 meV per atom above another structure of this formula, a measured one (COD 4004084) in space group Ia-3."]}, "run_times": {"this_property": ["r²SCAN single point, 17 runs (30 atoms, spin-polarised): from 17 s to 2.7 min (both of those: 24 k-points) on 16 vCPUs (AMD EPYC), summing to 13 min.", "r²SCAN single point, 8 runs (15 atoms, 60 k-points, spin-polarised): 44 to 71 s each on 4 vCPUs (AMD EPYC), summing to 7.6 min.", "UppASD, classical Heisenberg Monte Carlo temperature scan with the model's ground state (12 spins and 80 couplings per cell, supercells of some thousands of spins): 33 s on 16 vCPUs (Intel Xeon).", "Together these used 4.2 vCPU-hours."]}}